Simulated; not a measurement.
{"series": "Xe through sheets with a ten-atom hole (two fused rings) whose 8 rim atoms each carry one H", "what_changes": "the sheet", "about": "These values are gathered from the members' own records, and the series may have further members that aren't given here. A pair of members is compared in the methods that have both. The methods disagree on it if two put it in opposite orders, each by more than any stated margin, and it's otherwise too close to tell if one is within that margin. Signs are counted likewise. A percentage is null where the mean size is within the margin. Agreement between methods doesn't show that they're right.", "quantities": [{"quantity": "the highest saddle on the lowest way through that was found, over the free gas and the empty sheet (negative where it's no barrier to a molecule that comes from the gas), in eV", "methods_and_checks": ["Plane-wave PAW DFT in VASP 6.6.1, on a neutral, free-standing sheet. r²SCAN+rVV10 (in TaS₂ and NbS₂, rev-vdW-DF2) relaxed the minima and paths, which the learned potential PET-MAD-S 1.6 proposed, and the other functionals are single points at its structures. Energies are static, with no zero-point terms. This kind missed four of its five marks against measurements, in r²SCAN+rVV10, one of them only for want of two rates. The barriers out of bilayer silica's cage for Ar, Kr and Xe are 1% under, 11% over and 22% over those that we infer from release temperatures on Ru (Zhong et al., Adv. Funct. Mater. 29, 1806583), so their rise from Ar to Xe is 57% too steep. Ten wells on graphene are 19% deeper in all than values scaled from graphite's, and neon's twice as deep. Three wells' heights are within 4%. Of twelve measured limits on rates through perfect sheets, ten are met, and for two we have no rate. We found no measured barrier for a known vacancy, boundary or hole, so those are unchecked. The search can miss a lower path or minimum. Eight random cases were searched again, harder and from another seed: seven gave the same within 2 meV, and one a top 16% higher. In cells 1.8 times as large, three cases on graphene and h-BN had tops and wells within 7%. The other functionals are at the main one's lattice constant, so part of their spread is strain. In graphene and h-BN, RPBE gains about 0.8 eV for each Å by which the sheet's bonds lengthen in all, which can be most of a low barrier, and rev-vdW-DF2 a third of that. On the chalcogenides that turns the relaxations' noise into up to 0.01 eV, or all of helium's well. "], "members": [{"member": "graphene", "note": "At the top the sheet's bonds are 0.64 Å longer in all than when it is empty. By a fit across our cases, that alone lowers RPBE+D3(0)'s value by about 0.5 eV, as the sheet isn't at its own lattice constant, so the spread here isn't that of the fully relaxed methods.", "r²SCAN+rVV10": 0.73, "HSE06+D3(BJ)": 0.81, "rev-vdW-DF2": 0.59, "RPBE+D3(0)": 0.32}, {"member": "monolayer h-BN", "note": "At the top the sheet's bonds are 0.63 Å longer in all than when it is empty. By a fit across our cases, that alone lowers RPBE+D3(0)'s value by about 0.5 eV, as the sheet isn't at its own lattice constant, so the spread here isn't that of the fully relaxed methods.", "r²SCAN+rVV10": 0.6, "HSE06+D3(BJ)": 0.68, "rev-vdW-DF2": 0.47, "RPBE+D3(0)": 0.26}], "agreement": {"margin": 0.05, "all methods": {"on_each_member's_sign": {"agree": 2, "disagree": 0}, "on_each_pair's_order": {"agree": 1, "disagree": 0}}, "HSE06+D3(BJ) against r²SCAN+rVV10": {"on_each_member's_sign": {"agree": 2, "disagree": 0}, "on_each_pair's_order": {"agree": 1, "disagree": 0}, "mean_difference": 0.08, "mean_absolute_difference_as_percent_of_the_mean_size": 12.0, "mean_absolute_difference_in_changes_between_members_as_percent_of_their_mean_size": 0.0}, "rev-vdW-DF2 against r²SCAN+rVV10": {"on_each_member's_sign": {"agree": 2, "disagree": 0}, "on_each_pair's_order": {"agree": 1, "disagree": 0}, "mean_difference": -0.135, "mean_absolute_difference_as_percent_of_the_mean_size": 20.3, "mean_absolute_difference_in_changes_between_members_as_percent_of_their_mean_size": 7.7}, "RPBE+D3(0) against r²SCAN+rVV10": {"on_each_member's_sign": {"agree": 2, "disagree": 0}, "on_each_pair's_order": {"agree": 1, "disagree": 0}, "mean_difference": -0.375, "mean_absolute_difference_as_percent_of_the_mean_size": 56.4, "mean_absolute_difference_in_changes_between_members_as_percent_of_their_mean_size": 53.8}}}, {"quantity": "the lowest unbonded minimum that was found at the opening before any hump of the way through, from above, over the free gas and the empty sheet (negative where it binds), in eV", "methods_and_checks": ["Plane-wave PAW DFT in VASP 6.6.1, on a neutral, free-standing sheet. r²SCAN+rVV10 (in TaS₂ and NbS₂, rev-vdW-DF2) relaxed the minima and paths, which the learned potential PET-MAD-S 1.6 proposed, and the other functionals are single points at its structures. Energies are static, with no zero-point terms. This kind missed four of its five marks against measurements, in r²SCAN+rVV10, one of them only for want of two rates. The barriers out of bilayer silica's cage for Ar, Kr and Xe are 1% under, 11% over and 22% over those that we infer from release temperatures on Ru (Zhong et al., Adv. Funct. Mater. 29, 1806583), so their rise from Ar to Xe is 57% too steep. Ten wells on graphene are 19% deeper in all than values scaled from graphite's, and neon's twice as deep. Three wells' heights are within 4%. Of twelve measured limits on rates through perfect sheets, ten are met, and for two we have no rate. We found no measured barrier for a known vacancy, boundary or hole, so those are unchecked. The search can miss a lower path or minimum. Eight random cases were searched again, harder and from another seed: seven gave the same within 2 meV, and one a top 16% higher. In cells 1.8 times as large, three cases on graphene and h-BN had tops and wells within 7%. The other functionals are at the main one's lattice constant, so part of their spread is strain. In graphene and h-BN, RPBE gains about 0.8 eV for each Å by which the sheet's bonds lengthen in all, which can be most of a low barrier, and rev-vdW-DF2 a third of that. On the chalcogenides that turns the relaxations' noise into up to 0.01 eV, or all of helium's well. "], "members": [{"member": "graphene", "r²SCAN+rVV10": -0.185, "HSE06+D3(BJ)": -0.219, "rev-vdW-DF2": -0.163, "RPBE+D3(0)": -0.176}, {"member": "monolayer h-BN", "r²SCAN+rVV10": -0.159, "HSE06+D3(BJ)": -0.191, "rev-vdW-DF2": -0.147, "RPBE+D3(0)": -0.148}], "agreement": {"margin": 0.02, "all methods": {"on_each_member's_sign": {"agree": 2, "disagree": 0}, "on_each_pair's_order": {"agree": 0, "disagree": 0, "too_close_to_tell": 1}}, "HSE06+D3(BJ) against r²SCAN+rVV10": {"on_each_member's_sign": {"agree": 2, "disagree": 0}, "on_each_pair's_order": {"agree": 1, "disagree": 0}, "mean_difference": -0.033, "mean_absolute_difference_as_percent_of_the_mean_size": 19.2, "mean_absolute_difference_in_changes_between_members_as_percent_of_their_mean_size": 7.7}, "rev-vdW-DF2 against r²SCAN+rVV10": {"on_each_member's_sign": {"agree": 2, "disagree": 0}, "on_each_pair's_order": {"agree": 0, "disagree": 0, "too_close_to_tell": 1}, "mean_difference": 0.017, "mean_absolute_difference_as_percent_of_the_mean_size": 9.9, "mean_absolute_difference_in_changes_between_members_as_percent_of_their_mean_size": 38.5}, "RPBE+D3(0) against r²SCAN+rVV10": {"on_each_member's_sign": {"agree": 2, "disagree": 0}, "on_each_pair's_order": {"agree": 1, "disagree": 0}, "mean_difference": 0.01, "mean_absolute_difference_as_percent_of_the_mean_size": 5.8, "mean_absolute_difference_in_changes_between_members_as_percent_of_their_mean_size": 7.7}}}]}